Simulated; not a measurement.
{"property": "hyperfine couplings of a paramagnetic defect, as ESR and ENDOR would see them", "host": "4H-SiC", "formula": "SiC", "defect": "Re on a site of Si", "symbol": "Re_Si", "charge": 2, "spin_S": "1/2", "lies_on": "the quasi-cubic site of Si", "method": "Every coupling is calculated by DFT, and not measured, in the plane-wave PAW program VASP 6.6.1 (a patched build), with the tensors as in Szász, Hornos, Marsman and Gali (Phys. Rev. B 88, 075202). Each is under its method's name: the screened hybrid HSE06; DD-PBE0, an unscreened hybrid with a share of 1/ε∞ = 0.151 of exact exchange (with ε∞ from r²SCAN in our DFT code); the meta-GGA r²SCAN; or the GGA PBEsol. With less exact exchange a trapped carrier tends to spread further. The cell has 160 sites, on r²SCAN's lattice from our DFT code, with the Γ point alone, a cutoff of 400 eV and the PAW files C, Re_pv and Si_GW. The starting structure and the spin came from an earlier search over sites, shapes and spins, in r²SCAN and HSE06 in our DFT code. HSE06 relaxed it at that spin, aiming at forces under 0.05 eV/Å. Each method was then made self-consistent at that one structure and spin, from HSE06's orbitals. To show the one k-point's error, which is probably smaller in the hybrids, PBEsol was also run on a 2×2×2 Monkhorst–Pack mesh. The contact term includes VASP's perturbative term for the core's polarisation at C and Re, which VASP finds with a GGA's potential in every method. It leaves out the frozen core's polarisation at Si. No quadrupole coupling is given for Re, as the field gradient there depends too much on the PAW file or on spin–orbit coupling. The calculation is scalar-relativistic, with no spin–orbit coupling, and so has no g shift and no orbital term. It has no vibrations either. Nuclear spins, moments and abundances are from EasySpin's table, after Stone (IAEA INDC(NDS)-0658 and 0650).", "lab_check": "For transition-metal guests' own nuclei, the method missed its check against 28 measured couplings: HSE06's median error in a coupling's size was 39%, with 8 within 30%. DD-PBE0's was 39%, r²SCAN's 51% and PBEsol's 48%. Even the 16 d³ and d⁵ ions of V to Fe, which have little orbital moment, were all too small in size in HSE06, by 30 to 57%. The 5 d⁷ and d⁸ ions of Co, Ni and Cu, whose orbital term is left out, were all too large, by 15 to 216%. For nuclei other than transition-metal guests' own, the method passed its check against 73 measured couplings of 45 centres: HSE06's median error in a coupling's size was 7%, with 65 within 30%. DD-PBE0's was 7%, r²SCAN's 10% and PBEsol's 19%. HSE06's median error in 16 measured quadrupole couplings' sizes was 8%, and 58 of 71 centres had the point group of their source's model. Signs weren't checked, and many of the measured values were read from abstracts or from others' tables. Another 8 measured centres have no finished calculation.", "known_error": "In tests in HSE06 on a few centres, the largest coupling of the atom with the most spin changed by up to 7% in a cell twice as large (5 centres, in SiC, AlN, Si₃N₄ and HfO₂), by up to 3% with a higher cutoff and finer grids (9 centres), and by under 1% when relaxed further (10). In the first two of those tests, weaker couplings changed by up to 11% and 6%. All of those were at the Γ point. For five more centres in smaller cells of InGaZnO₄, In₂O₃ and ZnO, three of them at a mean-value point, the higher cutoff and finer grids changed none by over 4%. In narrower gaps the spin reaches further, and the errors are larger: for Se⁺ in Si, in PBEsol, 512 sites on a mesh changed the nearest Si's coupling by about 20%, and a weaker one by over a factor of two. Each PAW file was tested on a few small radicals or free ions, against all-electron X2C in PySCF in the same functional, with the coupling's operator by our own code. Each isotope below has VASP's error in a for the worst test with s-like spin, and for the worst with pure p or d spin, whose a comes from polarisation alone, where there was such a test. Those errors are percentages of the all-electron HSE06 value, and a positive one lies on the side away from zero. With p or d spin, much of r²SCAN's and PBEsol's difference from HSE06 in a is this error in the core's treatment, so b and the atoms' spins compare the functionals more fairly. The field gradients weren't tested in that way. Quadrupole couplings of B, Zn, Ga, Ge and In may be somewhat off. Searching 47 defects again, with three times the random moves, found a state that was over 0.1 eV lower at 5 of their 154 stable charges (3%), all in oxides.", "definitions": "Couplings are for H = S·A·I, with the state's whole spin S, and include the sign of the isotope's magnetic moment. The isotropic part a is the contact term. The axial part b is half of the dipolar principal value of largest size, so an axial tensor has a + 2b along its axis and a − b across it. At g = 2, 28.0 MHz splits a line by 1 mT. Vzz is the electric field gradient's principal value of largest size, and η is |Vxx − Vyy|/|Vzz|. In the methods other than HSE06, b and Vzz are from the principal values whose axes lie nearest to HSE06's. An atom's spin is the net spin, in electrons, of all the space that is nearer to it than to any other atom, so a vacancy's is shared among its neighbours. The parts by angular momentum are those within its PAW sphere, which misses much of a diffuse orbital and can take in some of a neighbour's. Places are in Å from the defect's middle. They and the axes are in the Cartesian frame of the primitive cell below. A small v is a vacancy.", "notes": ["Spin lies in the d shell of Re. Except in high-spin d⁵ and octahedral d³, the missing orbital term can change its couplings by up to a factor of three, or even their sign.", "No a is given for Re. ", "Re's b may be too large, through its PAW file."], "structure_in_HSE06": {"in_words": "One Re lies on a 4-fold site of Si, with 4 C at 1.94 to 1.95 Å.", "atoms_as_element_x_y_z_spin": ["Re 0.00 0.00 0.00 0.71", "C -1.60 0.94 -0.56 0.02", "C 0.03 -1.85 -0.60 0.02", "C 1.61 0.90 -0.61 0.03", "C -0.03 0.01 1.95 0.02"]}, "spin_on_all_atoms_by_element": {"HSE06": {"C": 0.12, "Re": 0.7, "Si": 0.17}, "DD-PBE0": {"C": 0.15, "Re": 0.67, "Si": 0.18}, "r²SCAN": {"C": 0.13, "Re": 0.68, "Si": 0.19}, "PBEsol": {"C": 0.2, "Re": 0.6, "Si": 0.2}, "PBEsol on the mesh": {"C": 0.21, "Re": 0.6, "Si": 0.19}}, "isotopes": {"¹⁸⁷Re": {"I": "5/2", "γ/2π_MHz/T": 9.817, "Q_barn": 2.07, "natural_abundance_percent": 62.6, "tests_on_radicals": {"with pure d spin": {"all_electron_a_in_HSE06_MHz": -1908, "VASP's_error_percent": {"HSE06": -3, "r²SCAN": 2, "PBEsol": 18}}}}, "²⁹Si": {"I": "1/2", "γ/2π_MHz/T": -8.465, "natural_abundance_percent": 4.6832, "tests_on_radicals": {"with s-like spin": {"all_electron_a_in_HSE06_MHz": -416, "VASP's_error_percent": {"HSE06": 1, "r²SCAN": -5, "PBEsol": 2}}, "with pure p spin": {"all_electron_a_in_HSE06_MHz": -145, "VASP's_error_percent": {"HSE06": 3, "r²SCAN": -15, "PBEsol": 8}}, "VASP's_error_in_b_in_HSE06_percent": -1}}, "¹³C": {"I": "1/2", "γ/2π_MHz/T": 10.708, "natural_abundance_percent": 1.07, "tests_on_radicals": {"with s-like spin": {"all_electron_a_in_HSE06_MHz": 288, "VASP's_error_percent": {"HSE06": 1, "r²SCAN": 9, "PBEsol": 5}}, "with pure p spin": {"all_electron_a_in_HSE06_MHz": 83.2, "VASP's_error_percent": {"HSE06": 5, "r²SCAN": 40, "PBEsol": 19}}, "VASP's_error_in_b_in_HSE06_percent": 3}}}, "about_the_shells": "No symmetry was imposed on the runs. The approximate point group has those of the crystal's operations that keep the nearby atoms within 0.07 Å (0.2 Å in a flexible network, if its bonds match), and the main spins and their couplings within 15%, in HSE06 or on a mesh if one was run. Spins and tensors are averaged over it, since the supercell and its k-point often have less symmetry than the defect. Where they split like nuclei by more than that, the group found is too low. A shell is the nuclei of one element that lie about as far from the defect's middle and whose principal values match within about 5% of the largest, by symmetry or by chance. Its values are their mean, and its place, neighbours and axis are those of one of them. Only the defect's own atoms, those with the most spin and the most strongly coupled are given, and none that lies nearly as close to the defect's image in the next cell. The values are for one frozen structure, whose spin can be gathered on fewer atoms than ESR finds. A real centre that hops or tunnels between like distortions shows their average, and one on another of the host's sites may differ.", "shells": [{"nucleus": "¹⁸⁷Re", "count": 1, "role": "the defect's own and the one with the most spin in HSE06", "place_Å": "0.00 0.00 0.00", "neighbours": "4 C at 1.94 to 1.95 Å", "spin_on_each_atom": {"HSE06": 0.705, "DD-PBE0": 0.674, "r²SCAN": 0.684, "PBEsol": 0.599, "PBEsol on the mesh": 0.599}, "spin_in_its_sphere_in_HSE06": {"s": 0.009, "p": -0.001, "d": 0.714}, "axial_b_MHz": {"HSE06": -166, "DD-PBE0": -161, "r²SCAN": -135, "PBEsol": -148, "PBEsol on the mesh": -160}, "axis_of_b_in_HSE06": "0.72 -0.48 -0.50"}, {"nucleus": "²⁹Si", "count": 3, "place_Å": "1.57 0.90 -2.53", "from_the_nearest_atom_with_the_most_spin_Å": 3.11, "neighbours": "4 C at 1.86 to 1.92 Å", "spin_on_each_atom": {"HSE06": 0.022, "DD-PBE0": 0.023, "r²SCAN": 0.024, "PBEsol": 0.025, "PBEsol on the mesh": 0.022}, "spin_in_its_sphere_in_HSE06": {"s": 0.005, "p": 0.012, "d": 0.001}, "isotropic_a_MHz": {"r²SCAN": -54.7, "PBEsol": -55.5, "PBEsol on the mesh": -42.6}, "axial_b_MHz": {"HSE06": -4.35, "DD-PBE0": -4.41, "r²SCAN": -4.48, "PBEsol": -4.46, "PBEsol on the mesh": -4.29}, "principal_values_in_HSE06_MHz": [-56.8, -44.0, -43.6], "axis_of_b_in_HSE06": "-0.11 -0.07 0.99"}, {"nucleus": "²⁹Si", "count": 1, "place_Å": "-1.58 -0.92 2.59", "from_the_nearest_atom_with_the_most_spin_Å": 3.17, "neighbours": "4 C at 1.87 to 1.92 Å", "spin_on_each_atom": {"HSE06": 0.025, "DD-PBE0": 0.025, "r²SCAN": 0.027, "PBEsol": 0.027, "PBEsol on the mesh": 0.025}, "spin_in_its_sphere_in_HSE06": {"s": 0.005, "p": 0.014, "d": 0.001}, "isotropic_a_MHz": {"HSE06": -43.1, "DD-PBE0": -44.4, "r²SCAN": -49.5, "PBEsol": -47.7, "PBEsol on the mesh": -46.3}, "axial_b_MHz": {"HSE06": -5.07, "DD-PBE0": -5.18, "r²SCAN": -5.27, "PBEsol": -5.32, "PBEsol on the mesh": -4.71}, "principal_values_in_HSE06_MHz": [-53.3, -38.1, -38.0], "axis_of_b_in_HSE06": "0.80 0.44 -0.40"}, {"nucleus": "²⁹Si", "count": 1, "place_Å": "0.00 -1.80 -2.53", "from_the_nearest_atom_with_the_most_spin_Å": 3.11, "neighbours": "4 C at 1.86 to 1.93 Å", "spin_on_each_atom": {"HSE06": 0.014, "DD-PBE0": 0.014, "r²SCAN": 0.015, "PBEsol": 0.015, "PBEsol on the mesh": 0.018}, "spin_in_its_sphere_in_HSE06": {"s": 0.004, "p": 0.008, "d": 0.001}, "isotropic_a_MHz": {"HSE06": -31.2, "DD-PBE0": -31.6, "r²SCAN": -33.9, "PBEsol": -32.4, "PBEsol on the mesh": -37.3}, "axial_b_MHz": {"HSE06": -2.86, "DD-PBE0": -2.84, "r²SCAN": -2.79, "PBEsol": -2.69, "PBEsol on the mesh": -3.39}, "principal_values_in_HSE06_MHz": [-36.9, -28.5, -28.1], "axis_of_b_in_HSE06": "0.03 0.13 0.99"}, {"nucleus": "²⁹Si", "count": 1, "place_Å": "0.01 1.83 2.59", "from_the_nearest_atom_with_the_most_spin_Å": 3.18, "neighbours": "4 C at 1.87 to 1.94 Å", "spin_on_each_atom": {"HSE06": 0.015, "DD-PBE0": 0.015, "r²SCAN": 0.016, "PBEsol": 0.015, "PBEsol on the mesh": 0.019}, "spin_in_its_sphere_in_HSE06": {"s": 0.003, "p": 0.008, "d": 0.001}, "isotropic_a_MHz": {"HSE06": -28.7, "DD-PBE0": -28.9, "r²SCAN": -31.5, "PBEsol": -29.2, "PBEsol on the mesh": -35.6}, "axial_b_MHz": {"HSE06": -2.95, "DD-PBE0": -2.93, "r²SCAN": -2.89, "PBEsol": -2.82, "PBEsol on the mesh": -3.5}, "principal_values_in_HSE06_MHz": [-34.6, -25.9, -25.6], "axis_of_b_in_HSE06": "-0.07 0.91 0.41"}, {"nucleus": "²⁹Si", "count": 2, "place_Å": "3.15 -0.02 0.07", "from_the_nearest_atom_with_the_most_spin_Å": 3.15, "neighbours": "4 C at 1.86 to 1.92 Å", "spin_on_each_atom": {"HSE06": 0.014, "DD-PBE0": 0.014, "r²SCAN": 0.015, "PBEsol": 0.015, "PBEsol on the mesh": 0.017}, "spin_in_its_sphere_in_HSE06": {"s": 0.003, "p": 0.007, "d": 0.001}, "isotropic_a_MHz": {"HSE06": -25.1, "DD-PBE0": -25.2, "r²SCAN": -27.7, "PBEsol": -25.6, "PBEsol on the mesh": -29.0}, "axial_b_MHz": {"HSE06": -2.75, "DD-PBE0": -2.76, "r²SCAN": -2.74, "PBEsol": -2.69, "PBEsol on the mesh": -3.17}, "principal_values_in_HSE06_MHz": [-30.6, -22.5, -22.2], "axis_of_b_in_HSE06": "0.82 -0.52 0.22"}, {"nucleus": "¹³C", "count": 1, "place_Å": "-0.03 0.01 1.95", "from_the_nearest_atom_with_the_most_spin_Å": 1.95, "neighbours": "3 Si at 1.92 to 1.96 Å and 1 Re at 1.95 Å", "spin_on_each_atom": {"HSE06": 0.025, "DD-PBE0": 0.029, "r²SCAN": 0.027, "PBEsol": 0.038, "PBEsol on the mesh": 0.038}, "spin_in_its_sphere_in_HSE06": {"s": -0.002, "p": -0.002}, "isotropic_a_MHz": {"HSE06": -15.6, "DD-PBE0": -14.2, "r²SCAN": -11.7, "PBEsol": -10.7, "PBEsol on the mesh": -10.9}, "core's_part_of_a_in_HSE06_MHz": -0.04, "axial_b_MHz": {"HSE06": 3.6, "DD-PBE0": 3.54, "r²SCAN": 3.51, "PBEsol": 3.39, "PBEsol on the mesh": 3.29}, "principal_values_in_HSE06_MHz": [-21.3, -17.2, -8.42], "axis_of_b_in_HSE06": "0.67 0.74 0.00"}, {"nucleus": "¹³C", "count": 1, "place_Å": "1.61 0.90 -0.61", "from_the_nearest_atom_with_the_most_spin_Å": 1.94, "neighbours": "3 Si at 1.92 to 1.94 Å and 1 Re at 1.94 Å", "spin_on_each_atom": {"HSE06": 0.026, "DD-PBE0": 0.03, "r²SCAN": 0.028, "PBEsol": 0.038, "PBEsol on the mesh": 0.038}, "spin_in_its_sphere_in_HSE06": {"s": -0.002, "p": -0.001}, "isotropic_a_MHz": {"HSE06": -14.0, "DD-PBE0": -12.8, "r²SCAN": -10.1, "PBEsol": -9.55, "PBEsol on the mesh": -9.69}, "core's_part_of_a_in_HSE06_MHz": -0.29, "axial_b_MHz": {"HSE06": 3.7, "DD-PBE0": 3.64, "r²SCAN": 3.61, "PBEsol": 3.47, "PBEsol on the mesh": 3.31}, "principal_values_in_HSE06_MHz": [-19.2, -16.2, -6.57], "axis_of_b_in_HSE06": "0.38 -0.10 0.92"}], "agreement_between_methods": {"about": "Each is against HSE06. The overlap is 1 − Σ|s − s′|/Σ(|s| + |s′|) over all atoms, and is 1 where their spins are the same. The counts and the mean are over the shells above that have a principal value of 5 MHz or more in HSE06, and the mean is of the changes' sizes, in the principal value whose axis lies nearest to that of HSE06's largest.", "DD-PBE0": {"overlap_of_the_atoms'_spins": 0.97, "shells_with_the_same_sign_of_a": "7 of 7", "same_strongest_shell": true, "mean_change_in_the_largest_principal_value_percent": 3}, "r²SCAN": {"overlap_of_the_atoms'_spins": 0.97, "shells_with_the_same_sign_of_a": "7 of 7", "same_strongest_shell": true, "mean_change_in_the_largest_principal_value_percent": 12}, "PBEsol": {"overlap_of_the_atoms'_spins": 0.9, "shells_with_the_same_sign_of_a": "7 of 7", "same_strongest_shell": true, "mean_change_in_the_largest_principal_value_percent": 11}}, "host_crystal": {"space_group": "P6_3mc", "primitive_cell_Å": ["3.0779 0.0000 0.0000", "-1.5390 2.6655 0.0000", "0.0000 0.0000 10.0772"], "supercell_matrix": [[0, 4, 0], [2, -1, -1], [-5, -2, 0]], "nearest_image_Å": 12.3}, "run_times": ["a rough start in PBEsol or PBEsol+U, an HSE06 relaxation, and the couplings in HSE06 and then in the three other methods, and in PBEsol on a mesh, in VASP (160 atoms): 5,055 s on 16 vCPUs (Intel Xeon)."]}